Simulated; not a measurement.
{"step": "Ge• + H₂ → Ge–H + H", "site": "a dangling bond on Ge, backed by three Ge", "place": "0.8 Å into the Ge from interface 2, Ge(110) under GeO₂", "stack": "GeO₂ on Ge(110)", "series": ["the step X• + H₂ → X–H + H (X is the site's own atom), at the dangling bonds in a stack of GeO₂ on Ge(110)"], "model": "The clean cell has 202 atoms and is 11.4 × 12.0 Å in the plane. It repeats 16 Å of Ge and 12 Å of amorphous GeO₂, with no vacuum. In the plane the Ge has r²SCAN's lattice constant (a = 5.677 Å). The film is one small, fully bonded network of about 3.7 g/cm³, which stands in for the glass. The channel's atoms with one, two and three bonds to O number 10, 0 and 1 at interface 1, and 10, 0 and 1 at interface 2. The cell is one of 48 networks that were annealed by switching bonds under a model of springs, with four H atoms on chosen sorts of site. The learned potential PET-MAD relaxed the lowest, and r²SCAN chose among eight for a low energy, a clean gap, a small field in the channel and a usual density. The cell was aged until 47 anneals and pushes with PET-MAD proposed nothing that r²SCAN put 0.01 eV lower. r²SCAN then relaxed its atoms and its period. A real interface has many local structures, and this is only one.", "method": "Plane-wave PAW DFT in our DFT code, with waves that fade out about a cutoff of 510 eV and end at 561, the one k-point (¼, ¼, ¼) and 0.01 eV of Gaussian smearing. A model of springs sketched routes for this step, with its possible partners and the sides from which they meet. PET-MAD and another learned potential followed those, and proposed 2 routes. The meta-GGA r²SCAN took a single point at each one's top, and relaxed the ends of each, with all atoms free in a fixed lattice. It ran a climbing-image nudged elastic band of five inner images on 2 of them, and the one with about the lowest top is given, with a preference for the named bonds and for low ends. The screened hybrid HSE06 then relaxed that route's ends and band again. The values in the double range-separated hybrid HISS and the long-range corrected hybrid LC-ωPBE are single points on HSE06's structures. The values in r²SCAN+rVV10 and the GGA RPBE are single points on r²SCAN's structures. The periodic images of each stage's fitted dipole are removed by this study's own model of layered dielectrics. Every functional's start, top and end were solved with a search for lower electronic states. This is one step at one site of one model, and another mechanism can be lower. The energies have no vibrations, tunnelling or temperature.", "known_errors": "Against 10 measured activation energies of H₂'s reaction with dangling bonds and of the H's loss, with zero-point terms, HSE06 was 0.35 eV off on average (16% of their size). That missed our marks, but beat predicting no change between like cases. The others' mean misses were: HISS 0.36 eV (17%), r²SCAN 0.39 eV (18%). At the Si and Ge of a channel, its barriers counted from H₂ in the gas were on average 0.33 eV too low (21%), and its energies to free an H atom 0.48 eV too high (18%). Some of the measured barriers count from H₂ dissolved in the oxide, which could move that first error by 0.1 eV (6%) either way. Those are all in Si, SiGe, SiC or SiO₂, and no other material's, passivant's or step's energy was checked. In 162 cases drawn at random, a wider search from another seed found a top over 0.1 eV lower in r²SCAN for 11, by up to 1.05 eV (65% of its barrier). In 124 cases, VASP's r²SCAN barrier on the same structures differed by 0.01 eV on average (0.9%). A site alone was relaxed once from the clean stack's structure, with no search for lower forms. ", "notes": ["In HSE06 and r²SCAN the H that is given off ends bonded to Ge12, and not as a free atom."], "conventions": "The reaction energy is the end's less the start's. Each is this route's own local minimum, with the reactants or the products side by side, and their lowest form can lie well under it. Atoms keep their numbers in the clean stack, but for added ones and the site's own H, which follow those, and z runs across the layers. Each near atom is given in one periodic image, so a bond may cross the cell's edge. An IAO charge is an atom's charge in our DFT code's intrinsic atomic orbitals.", "bonds_in_HSE06": {"broken": ["Ge12–Ge20", "H203–H204"], "formed": ["Ge11–H203", "Ge12–H204"]}, "barrier_eV": {"HSE06": 1.3, "HISS": 1.27, "LC-ωPBE": 1.17, "r²SCAN": 1.27, "r²SCAN+rVV10": 1.26, "RPBE": 1.42}, "reverse_barrier_eV": {"HSE06": 0.89, "HISS": 0.92, "LC-ωPBE": 0.97, "r²SCAN": 0.88, "r²SCAN+rVV10": 0.86, "RPBE": 0.88}, "reaction_energy_eV": {"HSE06": 0.41, "HISS": 0.36, "LC-ωPBE": 0.2, "r²SCAN": 0.4, "r²SCAN+rVV10": 0.4, "RPBE": 0.54}, "eV over the neutral dangling bond alone and H₂ in the gas": {"start": {"HSE06": 0.38, "HISS": 0.3, "LC-ωPBE": 0.29, "r²SCAN": 0.31, "r²SCAN+rVV10": 0.21, "RPBE": 0.73}, "top": {"HSE06": 1.68, "HISS": 1.58, "LC-ωPBE": 1.46, "r²SCAN": 1.59, "r²SCAN+rVV10": 1.47, "RPBE": 2.14}, "end": {"HSE06": 0.79, "HISS": 0.66, "LC-ωPBE": 0.49, "r²SCAN": 0.71, "r²SCAN+rVV10": 0.61, "RPBE": 1.26}}, "eV over the neutral passivated site alone and a free H atom": {"start": {"HSE06": -1.12, "HISS": -1.06, "LC-ωPBE": -0.93, "r²SCAN": -1.31, "r²SCAN+rVV10": -1.37, "RPBE": -1.14}, "top": {"HSE06": 0.18, "HISS": 0.21, "LC-ωPBE": 0.24, "r²SCAN": -0.04, "r²SCAN+rVV10": -0.12, "RPBE": 0.28}, "end": {"HSE06": -0.71, "HISS": -0.71, "LC-ωPBE": -0.73, "r²SCAN": -0.91, "r²SCAN+rVV10": -0.98, "RPBE": -0.6}}, "reaction_energy_between_the_separated_parts_eV": {"HSE06": 1.5, "HISS": 1.37, "LC-ωPBE": 1.21, "r²SCAN": 1.62, "r²SCAN+rVV10": 1.59, "RPBE": 1.86}, "agreement_of_the_functionals": {"spread_of_the_barrier": "0.25 eV, or 19% of HSE06's barrier", "all_give_the_reaction_energy_one_sign": true}, "paths": {"HSE06": {"distance_along_it_angstrom": [0.0, 0.82, 1.66, 2.75, 3.61, 4.76, 5.93], "uncorrected_energy_eV": [0.0, 0.07, 0.0, 0.09, 1.3, 0.79, 0.41], "lengths_angstrom": {"Ge11–H203": [3.07, 2.58, 2.44, 2.23, 1.55, 1.53, 1.53], "Ge12–Ge20": [2.43, 2.43, 2.43, 2.42, 2.42, 2.63, 3.35], "Ge12–H204": [2.89, 3.19, 3.0, 3.17, 2.9, 1.63, 1.53], "H203–H204": [0.75, 0.74, 0.75, 0.75, 1.54, 2.37, 3.07]}}, "r²SCAN": {"distance_along_it_angstrom": [0.0, 0.87, 1.63, 2.59, 3.45, 4.61, 5.7], "uncorrected_energy_eV": [0.0, 0.08, 0.0, 0.11, 1.27, 0.69, 0.4], "lengths_angstrom": {"Ge11–H203": [3.07, 2.5, 2.42, 2.2, 1.54, 1.53, 1.53], "Ge12–Ge20": [2.43, 2.43, 2.43, 2.42, 2.42, 2.68, 3.37], "Ge12–H204": [2.88, 3.25, 3.03, 3.16, 2.85, 1.59, 1.53], "H203–H204": [0.75, 0.74, 0.75, 0.75, 1.58, 2.48, 3.07]}}}, "hydrogen's_vibrations_in_r²SCAN": {"moving_atoms_with_all_others_held": ["H203", "H204"], "harmonic_modes_per_cm": {"start": [257, 286, 429, 479, 601, 4283], "top": ["603i", 349, 350, 476, 589, 1971], "end": [566, 617, 666, 761, 2122, 2129], "H₂ in the gas": [4437]}, "zero_point_energy_to_add_eV": {"barrier": {"H": -0.161, "D": -0.114}, "top_over_H₂_in_the_gas": {"H": -0.04, "D": -0.03}, "reverse_barrier": {"H": -0.194, "D": -0.137}, "reaction_energy": {"H": 0.033, "D": 0.023}}}, "rates": {"about": "Estimates as (kT/h) exp(−barrier/kT), with any zero-point term above, and with no entropy or tunnelling. They are for atoms that already lie as at that end, so the supply of a reactant isn't in them. A barrier under 0.15 eV has none, nor has a path with no top between its ends, or an end that is held or that lies over a dip. The isotope ratio is from the harmonic partition functions of the modes above. An error of 0.1 eV is a factor of 18 at 125 °C, and of 6 at 400 °C.", "forward at 125 °C": {"log10_per_second": {"HSE06": -1.5, "HISS": -1.1, "LC-ωPBE": 0.1, "r²SCAN": -1.1, "r²SCAN+rVV10": -1.0, "RPBE": -3.0}, "spread_in_decades": 3.1, "rate_over_that_with_D_for_every_moving_H": 4.9}, "forward at 400 °C": {"log10_per_second": {"HSE06": 4.6, "HISS": 4.8, "LC-ωPBE": 5.6, "r²SCAN": 4.8, "r²SCAN+rVV10": 4.9, "RPBE": 3.7}, "spread_in_decades": 1.9, "rate_over_that_with_D_for_every_moving_H": 2.8}, "reverse at 125 °C": {"log10_per_second": {"HSE06": 4.1, "HISS": 3.7, "LC-ωPBE": 3.1, "r²SCAN": 4.2, "r²SCAN+rVV10": 4.5, "RPBE": 4.2}, "spread_in_decades": 1.4, "rate_over_that_with_D_for_every_moving_H": 4.2}, "reverse at 400 °C": {"log10_per_second": {"HSE06": 7.9, "HISS": 7.7, "LC-ωPBE": 7.3, "r²SCAN": 8.0, "r²SCAN+rVV10": 8.2, "RPBE": 8.0}, "spread_in_decades": 0.9, "rate_over_that_with_D_for_every_moving_H": 2.3}}, "electrons_in_HSE06": {"gap of Ge, eV": 0.67, "start": {"iao_charges": {"H203": 0.04, "H204": -0.03, "Ge11": 0.0}, "hirshfeld_spins": {"Ge11": 0.48}, "localised orbitals over the valence edge of Ge": [{"eV": -0.36, "spin": "up", "filling": 1.0, "largest_shares": {"Ge11": 0.2, "Ge6": 0.05, "Ge15": 0.04, "Ge22": 0.04}}, {"eV": 0.75, "spin": "down", "filling": 0.0, "largest_shares": {"Ge11": 0.31, "Ge6": 0.06, "Ge22": 0.05}}]}, "top": {"iao_charges": {"H203": 0.02, "H204": 0.0, "Ge11": 0.04}, "hirshfeld_spins": {"H204": 0.57, "Ge11": 0.1}}, "end": {"iao_charges": {"H203": 0.0, "H204": -0.04, "Ge11": -0.01}, "hirshfeld_spins": {"Ge20": 0.45, "Ge28": 0.07}, "localised orbitals over the valence edge of Ge": [{"eV": 0.61, "spin": "down", "filling": 0.0, "largest_shares": {"Ge20": 0.31, "Ge28": 0.07, "Ge48": 0.05}}]}}, "ends_in_HSE06": {"start": [{"atom": "H203", "bonds_angstrom": {"H204": 0.747}}, {"atom": "H204", "bonds_angstrom": {"H203": 0.747}}, {"atom": "Ge11", "bonds_angstrom": {"Ge12": 2.442, "Ge6": 2.448, "Ge22": 2.461}, "bond_angles_degrees": [104.1, 106.9, 111.4]}], "end": [{"atom": "H203", "bonds_angstrom": {"Ge11": 1.527}}, {"atom": "H204", "bonds_angstrom": {"Ge12": 1.529}}, {"atom": "Ge11", "bonds_angstrom": {"H203": 1.527, "Ge12": 2.403, "Ge6": 2.428, "Ge22": 2.434}, "bond_angles_degrees": [101.2, 104.1, 106.4, 108.2, 116.4, 118.7]}]}, "near_atoms_in_HSE06_angstrom": {"start": {"H204": [-0.02, 0.17, 0.03], "H203": [-0.33, -0.33, -0.43], "O161": [1.76, -0.83, -1.61], "Ge11": [-0.19, 1.36, 2.13], "Ge131": [2.04, -1.69, -0.11], "O153": [-1.25, -0.89, -2.32], "O141": [0.71, -2.63, 0.47], "O138": [2.51, -0.56, 1.14], "O167": [-2.46, 1.4, -0.46], "O201": [0.1, 1.58, -2.39], "Ge12": [-1.57, -0.65, 2.33], "O193": [1.89, 2.5, -0.52], "Ge10": [-0.17, -2.65, 2.04], "O136": [-2.94, -0.81, 1.2], "Ge127": [-0.73, 0.4, -3.34], "Ge130": [1.63, 2.35, -2.22], "Ge109": [-3.65, 0.22, 0.01], "Ge125": [-2.7, -1.79, -2.01], "O152": [-2.28, -2.94, -0.77], "Ge6": [-1.56, 3.39, 2.19], "Ge22": [1.18, 1.36, 4.17], "Ge110": [2.38, 3.93, 0.38], "O140": [0.92, 4.81, 0.8], "Ge20": [-3.04, -0.69, 4.26]}, "top, those over 0.1 Å from the start": {"H204": [0.0, 0.0, 0.0], "H203": [0.54, 1.19, 0.81], "O153": [-1.21, -0.88, -2.22], "O193": [2.01, 2.51, -0.56]}, "end, those over 0.1 Å from the start": {"H204": [-0.78, -0.64, -0.1], "H203": [0.89, 1.65, 1.06], "Ge131": [2.07, -1.8, -0.11], "O141": [0.83, -2.84, 0.48], "O138": [2.48, -0.66, 1.16], "Ge12": [-1.15, -0.64, 1.39], "O193": [2.04, 2.52, -0.59], "Ge10": [-0.13, -2.74, 2.02], "O136": [-2.96, -0.62, 1.42], "Ge20": [-3.06, -0.66, 4.14]}}, "other_routes_in_r²SCAN": ["It came to the given one's energies again."], "run_times": ["r²SCAN relaxation in our DFT code (202 atoms): 109 s on 16 vCPUs (AMD EPYC).", "r²SCAN single point with a search for lower states in our DFT code (202 atoms): 102 s on 32 vCPUs (AMD EPYC).", "sketches of the reaction's routes from a model of springs: 3 s on 2 vCPUs (AMD EPYC).", "searches for saddles and their ends with a learned potential, and not DFT (203 atoms): 33 s on one shared H100.", "r²SCAN single point in our DFT code, 2 runs (203 atoms): 110 to 207 s each on 16 vCPUs (AMD EPYC, Intel Xeon 6975P-C).", "r²SCAN relaxation of a reaction's end in our DFT code, 3 runs (203 atoms): 282 to 532 s each on 16 vCPUs (AMD EPYC, Intel Xeon 6975P-C).", "search of the reaction's routes with the learned potential PET-MAD (203 atoms): 722 s on 16 vCPUs (Intel Xeon).", "r²SCAN relaxation of a reaction's end in our DFT code, 2 runs (201 to 203 atoms): 16 to 23 s each on one H100.", "r²SCAN elastic band in our DFT code, 2 runs (203 atoms): 120 to 183 s each on one H100.", "r²SCAN single point with a search for lower states in our DFT code, 4 runs (201 to 203 atoms): 15 to 18 s each on one H100.", "HSE06 relaxation in our DFT code (202 atoms): 318 s on 32 vCPUs (AMD EPYC).", "HSE06 single point with a search for lower states in our DFT code (202 atoms): 50 s on one H200.", "HSE06 relaxation of a reaction's end in our DFT code, 3 runs (201 to 203 atoms): 28 to 30 s each on one H100.", "HSE06 elastic band in our DFT code (203 atoms): 295 s on one H100.", "HSE06 single point with a search for lower states in our DFT code, 4 runs (201 to 203 atoms): 45 to 63 s each on one H100.", "HISS single point with a search for lower states in our DFT code, 4 runs (201 to 203 atoms): 60 to 72 s each on one H100.", "HISS single point with a search for lower states in our DFT code (202 atoms): 68 s on one H200.", "RPBE single point with a search for lower states in our DFT code, 4 runs (201 to 203 atoms): 14 to 16 s each on one H100.", "RPBE single point with a search for lower states in our DFT code (202 atoms): 272 s on 32 vCPUs (Intel Xeon).", "r²SCAN+rVV10 single point with a search for lower states in our DFT code, 4 runs (201 to 203 atoms): 15 to 18 s each on one H100.", "r²SCAN+rVV10 single point with a search for lower states in our DFT code (202 atoms): 150 s on 32 vCPUs (Intel Xeon).", "LC-ωPBE single point with a search for lower states in our DFT code, 5 runs (201 to 203 atoms): 92 to 124 s each on one H100.", "r²SCAN displacements of hydrogen in our DFT code, 3 runs (203 atoms): 1,586 to 1,938 s each on 16 vCPUs (AMD EPYC 9755)."]}